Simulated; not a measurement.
{"formula": "Mg2CdZnO4", "space_group": "I-42m", "property": "point defect", "of": {"defect": "Zn vacancy"}, "method": {"name": "DD-RSH-CAM supercell at one k-point, with the atoms held where r²SCAN left them after a search in PBEsol, and corrected for its size", "program": "VASP 6.6.1, with our DFT code for the band gap and the permittivities, and pydefect 0.10.1 for the correction"}, "notes": ["Charges from +4 to −2 were calculated, in a supercell of 80 atoms whose images lie 10.4 Å apart. There, at one mean-value k-point, away from Γ, VASP relaxed 40 defect structures with PBEsol, and then, with r²SCAN, the best at each charge that the defect held. A relaxation stops, often at its first step in the second functional, once it is predicted to gain under 4 meV more in the first or 8 meV in the second, and that gain is counted. One that runs out of steps may have up to 50 meV left. The size correction (after Kumagai and Oba) uses a static permittivity of 7.2 to 7.5 by axis.", "VASP then ran DD-RSH-CAM on four of the defect's structures and on the perfect cell, with the atoms held. Those are the states that were stable in r²SCAN or might become so, and the hybrid hasn't tested any other charge. The valence-band top is the perfect cell's highest level, moved by r²SCAN's step from its k-point to the true top, and the gap of 4.6 eV is DD-RSH-CAM's by our DFT code. DD-RSH-CAM's share of exact exchange falls from 100% at short range to 27% at long range, which is the inverse of the crystal's electronic permittivity, and is half way between at 0.4 Å.", "At a charge of 0 or above, the vacancy's holes can bond the anions around it in many ways. So further starting structures brought those anions together, or moved one towards the empty site. The most promising new structures, if any, were also relaxed in r²SCAN, and count where it finds them clearly lower. A still lower one isn't ruled out.", "Only the nearest neighbours are listed, so longer bonds may be left out.", "In our tests on nine oxides of Zn, Cd or main-group metals, DD-RSH-CAM's gap was always wider than the measured one, by 0.7 eV on average. So this gap may be too wide, and levels may lie nearer one edge or both than is given.", "The remaining notes are on the crystal's structure and ground state.", "The gap of an oxide of Zn, Cd, In or tetravalent Sn in r²SCAN is often half the real one."], "caution": "Some of these results are doubtful; see the notes after them.", "values": {"host_band_gap_eV": 4.56, "stable_charges": null, "transition_levels": [{"charges": "+4/-1", "above_valence_band_eV": null, "below_conduction_band_eV": null}, {"charges": "-1/-2", "above_valence_band_eV": 3.42, "below_conduction_band_eV": 1.14}]}, "structure": {"cell": {"a": 4.707, "c": 9.241}, "sites": [["Mg", "4d", 0, 0.5, 0.25], ["Cd", "2a", 0, 0, 0], ["Zn", "2b", 0, 0, 0.5], ["O", "8i", 0.2304, 0.2304, 0.3649]], "relaxed_in": "r²SCAN", "starting_structure": "a calculated one from the Alexandria database"}, "ground_state": {"method": "r²SCAN", "program": "our DFT code", "energy_above_hull_meV_per_atom": 99, "magnetic_order": "none"}, "notes_on_the_results": {"notes": ["As the Fermi level rises through the gap, the defect's charge seems to go from +4 to −1, then −2. (+4/−1) isn't settled: at a charge of +3, no state was found that holds its electron, but with a calculated band mass of 0.28 free-electron masses that would be bound too tightly for a hydrogen-like model. The charge of +4 may not be stable at all, since the state at a charge of 0 may lie lower. The charge of −1 may not be stable at all, since the state at a charge of +1 may lie lower. (−1/−2) lies 3.42 eV above the valence-band top and 1.14 eV below the conduction-band bottom.", "Counting from the valence-band top, the study from r²SCAN's energies, in HSE06's gap of 3.0 eV, has (+4/0) not settled; (0/−1) not settled; (−1/−2) at 2.26 eV. That puts (−1/−2) 0.73 eV below HSE06's conduction-band bottom. That study's energy at a charge of −1 isn't plain r²SCAN's, whose self-interaction tends to spread a carrier. The trapped hole's energy is taken from its orbital, as calculated in the same structure without that carrier. Not all of that study's levels are settled.", "At a charge of −2, its 4 nearest O (at first 1.98 Å away) move about 0.25 Å outwards. At a charge of −1, with one unpaired electron and 88% of the atoms' spin on one O, its 4 nearest O (at first 1.98 Å away) move about 0.25 Å outwards. At a charge of +4, one O atom nearby moves 1.8 Å, into the empty site, and then has 2 O at 1.44 to 1.48 Å, while one other O atom moves 1.6 Å towards the site, and 4 atoms have between them formed 3 O–O bonds of 1.44 to 1.49 Å.", "At a charge of +4, DD-RSH-CAM leaves a force of 2.3 eV/Å, net of any in the perfect cell, on an atom, so that state might gain up to some tenths of an eV by relaxing. With self-interaction taken out, the study in r²SCAN traps a hole 2.26 eV from the valence-band top, at a charge of −1. Methods can differ by half an eV or more on such a carrier, even on one structure.", "These further numbers aren't settled. By DD-RSH-CAM's own states, at +4, −1 and −2, (+4/−1) lies 1.37 eV above the valence-band top.", "The study in r²SCAN has these doubts, which the hybrid hasn't tested. With the Fermi level at the valence-band top, Mg on Zn's site and a distant vacancy of Mg together cost 1.6 eV less, so there this vacancy may turn into such a pair."], "on_the_method": {"known_error": "This sort of defect wasn't checked systematically, but donors' levels deeper than 0.1 eV were 0.4 eV from measured ones on average, and anion vacancies' 0.2 eV."}}, "run_times": {"this_property": ["Our DFT code, r²SCAN DFPT permittivity and Born charges with their ground state (8 atoms, 128 k-points, further k-points of its own for the field's response): 32 s on 4 vCPUs (AMD EPYC).", "Our DFT code, RPA@r²SCAN dielectric matrix at one q-point with its ground state (8 atoms, 9 k-points, 919 empty bands, 150 eV screening cutoff): 16 s on 16 vCPUs (Intel Xeon).", "Our DFT code, DD-RSH-CAM single point (8 atoms, 5×5×5 k-mesh): 21 s on 16 vCPUs (Intel Xeon).", "Our DFT code, DD-RSH-CAM's screened stand-in single point with band energies (8 atoms, 5×5×5 k-mesh, bands at 1 k-point): 25 s on 16 vCPUs (Intel Xeon).", "Our DFT code, r²SCAN single point (8 atoms, 5×5×5 k-mesh): 4 s on 4 vCPUs (AMD EPYC 9R45).", "Our DFT code, HSE06 single point with band energies (8 atoms, 5×5×5 k-mesh, bands at 1 k-point): 26 s on 16 vCPUs (Intel Xeon).", "Our DFT code, r²SCAN single point with band energies (8 atoms, 6×6×6 k-mesh, bands at 4 k-points): 7 s on 4 vCPUs (Intel Xeon).", "Our DFT code, r²SCAN DFPT Γ-point phonons, permittivity and Born charges with their ground state (8 atoms, 128 k-points, further k-points of its own for the field's response): 39 s on 4 vCPUs (AMD EPYC).", "pydefect, finite-size charge corrections, 52 runs: 1 to 6 s each on 4 vCPUs, summing to 2.2 min.", "Its runs, timed or not, include those on the perfect crystal, and the semilocal search for the defect's structures."]}}